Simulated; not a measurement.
{"formula": "PtCu2Au6", "space_group": "C2/m", "property": "orbital make-up of the electronic states", "method": {"name": "r²SCAN, with Löwdin's projections of the states", "program": "our DFT code", "known_error": "In our tests on 61 crystals, our DFT code and VASP agreed within 0.05 eV on a centre and 1 point on a share nine times in ten, but another choice of orbitals often changes a share by 10 to 60% of itself, and typically moves a centre by 0.1 eV, or by 0.3 for an early metal's d and 0.7 for a metal's p."}, "notes": ["Our DFT code projects the states on free atoms' orbitals, made orthogonal by Löwdin's method, and our own script averages over energy, so counts and shares are approximate.", "A shell's centre is the mean energy of the middle 80% of its filled states, over all its element's atoms, and its marks are the means around their 10% and 90% points. Its count includes its share of the bonds, so a formally empty shell has one too.", "Energies are from the Fermi level, and states are counted down to −12 eV. A shell may have gaps between its marks, so its centre is a mean and needn't be a level. Weight in a distant band can pull a mark far out, and the centre too.", "Densities of states are of both spins, and are converged to about 5%, except beside narrow peaks and in dips. Those at the Fermi level are averaged over about 0.1 eV, so beside a steep edge they take in its tail.", "These states are calculated without spin–orbit coupling, which would split Au 5d and Pt 5d."], "caution": "Some of these results are doubtful; see the notes after them.", "values": {"filled_shells": {"Pt 5d": {"electrons_per_atom": 9.3, "centre_eV": -2.45, "lower_mark_eV": -5.6, "upper_mark_eV": -0.9}, "Cu 3d": {"electrons_per_atom": 9.8, "centre_eV": -2.4, "lower_mark_eV": -4.2, "upper_mark_eV": -1.6}, "Au 5d": {"electrons_per_atom": 9.7, "centre_eV": -4.48, "lower_mark_eV": -6.4, "upper_mark_eV": -2.1}}, "states_at_the_fermi_level_per_eV_per_atom": 0.31, "mean_states_per_eV_per_atom_in_ranges_from_the_fermi_level": {"−1.5 to 0 eV": 0.63, "−0.3 to 0 eV": 0.32, "0 to 0.3 eV": 0.29, "0 to 1.5 eV": 0.27}, "shares_at_the_fermi_level_percent": {"Au 5d": 21, "Pt 5d": 15, "Cu 3d": 8, "the rest": 56}, "states_at_the_fermi_level_per_eV_per_atom_of_its_element": {"Pt 5d": 0.43, "Cu 3d": 0.11, "Au 5d": 0.098}}, "structure": {"cell": {"a": 9.039, "b": 4.04, "c": 8.463, "beta": 111.63}, "sites": [["Pt", "2a", 0, 0, 0], ["Cu", "4i", 0.3416, 0, 0.4436], ["Au", "4i", 0.0207, 0, 0.3481], ["Au", "4i", 0.3185, 0, 0.7599], ["Au", "4i", 0.3385, 0, 0.1171]], "relaxed_in": "r²SCAN", "starting_structure": "a calculated one from the Alexandria database"}, "ground_state": {"method": "r²SCAN", "program": "our DFT code", "energy_above_hull_meV_per_atom": 48, "magnetic_order": "none"}, "notes_on_the_results": {"notes": ["Within 1.5 eV of the Fermi level the density of states, per eV and atom and averaged over about 0.1 eV, is highest (1.43) at the lower end of that range. Within 1.5 eV of the Fermi level it is lowest (0.26) at +0.55 eV.", "The rest of the states lies in shells that aren't named, such as most elements' outer s, or in no orbital, as between the atoms. At the Fermi level it is so large that the named shells are a poor description. Most metals' empty p shells aren't projected on, so their neighbours' counts and shares take in part of that weight."]}, "run_times": {"this_property": ["Our DFT code, r²SCAN single point with density of states (9 atoms, 10×10×10 k-mesh, 19×19×19 k-mesh for the density of states): 77 s on 16 vCPUs (AMD EPYC)."]}}